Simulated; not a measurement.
{"step": "CH3OH* → CH3* + OH*", "covered_by": "O*, 6 in the cell, or 5.9 a nm²", "face": "Ru(0001)", "about": "Part of a network of reactions for the thermal atomic layer deposition of Ru on itself. The slab was cut from the crystal at rev-vdW-DF2's lattice (a = 2.711, c = 4.276 Å), and is 6.4 Å thick, with its lowest 50% of atoms held. In rev-vdW-DF2's tests of this slab with Cl, CO and an adatom, a finer k-mesh than the energies' moved an energy of adsorption by up to 0.01 eV (0.5%), a wider cell (where the site was the same) by 0.01 eV (0.6%), and more held layers by 0.07 eV (3.3%), where the percentages are of those energies' mean size.", "method": "Plane-wave PAW DFT in our DFT code. rev-vdW-DF2 made the structures and vibrations, from starts that learned potentials proposed, and r²SCAN+rVV10, optB88-vdW and RPBE are single points on those structures. optB88-vdW is close kin to rev-vdW-DF2, so their agreement shows little. RPBE has no dispersion, so it binds large fragments too weakly, to the slab and to each other. A star marks what is adsorbed. Energies are electronic, with no zero-point energy unless they say so. PET-MAD ran with D3 dispersion. The slab is Ru64, with its lowest 32 atoms held, in a cell of 1.02 nm² by 25 Å, with a dipole correction. Its k-mesh is 2×2 shifted for structures and 3×3 shifted for energies, which are extrapolated from a Gaussian smearing of 0.2 eV. Each energy had a search for lower electronic states. rev-vdW-DF2's also tested for a magnet, and the other methods have spin only where it found one. In a bond or a structure the slab's atoms are marked (s) and the layer's (l), and z is from the slab's highest atom under the layer alone. Atoms count as bonded within 1.22 times the sum of their covalent radii plus 0.1 Å, and hollows of different stacking aren't told apart. Wavenumbers are with the slab held still, so by the reduced mass the stretch of a bond to one of its atoms is too low, by up to about half where that atom is much the lighter. The layer is held still too, so the stretch of a heavy atom's bond to one of its light atoms can be several times too low. The layer's copies are spectators, and whatever the equation names is added to them. Every structure has that same count, which stay whole on the slab but are arranged anew, and its energy is taken against the layer alone, as its own search arranged it, which needn't be the lowest way. What is added can squeeze the spectators into the rest of a small cell, which can cost more than on a wide face at this coverage. Only a metal atom that is added, bare or in a complex, may bond to spectators, and not if one of its ligands is their like. Any other bond to one counts as another species, and so as another step. Whether such a layer would form, or last at a process's temperature, isn't tested here. Each reactant and product is at its lowest found, in a cell of its own with the whole layer.", "the_layer_alone_in_rev-vdW-DF2": {"copies_by_their_bonds": {"O to 3 Ru": 6}}, "search": "The learned potential PET-MAD began 18 scans and 40 guesses with the bonds half made, tried tops in 112 further arrangements of the spectators, and refined the lowest. DFT tried 2 of its lowest paths, and a lower one may exist. Moves between sites, of the spectators too, are taken to be faster than the step.", "known_errors": ["Against 15 barriers of small molecules on Ru, Rh, Ir and NiAl, derived from measurements (three are those of functionals that match molecular beams, one of them RPBE), the mean absolute error was 0.41 eV (46% of the mean size) in rev-vdW-DF2, 0.50 (55%) in r²SCAN+rVV10, 0.35 (39%) in optB88-vdW and 0.16 (18%) in RPBE. On average rev-vdW-DF2 put the 7 from the gas 0.56 eV (77%) too low, the 5 splittings on the surface 0.29 eV (31%) too low and the 3 recombinations 0.28 eV (22%) too high. In rev-vdW-DF2, 29 differences between them of over 0.2 eV (0.87 on average) were 58% off, and 86% had the right sign. So rev-vdW-DF2 missed our pass mark (0.2 eV and 25%, with differences under 50% off and 85% right in sign). RPBE met it. Trends between faces are barely tested. No measured case had a halogen, a precursor or a large ligand, or was on Mo or a silicide.", "That check is of clean faces. Among spectators only two values were checked, water's binding among O on Ru and CO's barrier to burning among O on Rh (with 0.44 of a layer, against the measured 0.5), and the mean absolute error was 0.18 eV (20% of the mean size) in rev-vdW-DF2, 0.33 (37%) in r²SCAN+rVV10, 0.18 (21%) in optB88-vdW and 0.27 (30%) in RPBE. These are too few for a pass.", "A lower arrangement may exist. A fragment that is no step's reactant has seldom had such a start.", "Of 161 random states and tops on covered faces, a search twice as long from another seed found one lower by over 0.1 eV for 29 (18%), by 1.12 eV at most, and only a higher one for 25. It found one for 1 of the 2 that had none.", "In 14 random cases with no spin in the narrower cells, VASP's r²SCAN+rVV10 gave the saddles' heights over their two ends within 0.008 eV of this program's on average (1.0% of their mean size), and 0.04 eV at worst."], "outcome": "The top is a saddle that was converged on DFT's forces, with a negative curvature along its mode. DFT relaxations from its two sides gave the structures before and after it. Those could stop at 0.05 eV/Å, so either may be a shelf and no true minimum.", "top_above_the_reactants_eV": {"covered": {"rev-vdW-DF2": 1.95, "r²SCAN+rVV10": 2.1, "optB88-vdW": 1.93, "RPBE": 2.07, "range": "0.17 eV, 8% of their mean size (0.17 eV without RPBE)"}, "clean": {"rev-vdW-DF2": 1.68, "r²SCAN+rVV10": 1.83, "optB88-vdW": 1.67, "RPBE": 1.82}}, "top_above_the_free_molecule_eV": {"covered": {"rev-vdW-DF2": 0.92, "r²SCAN+rVV10": 0.9, "optB88-vdW": 0.85, "RPBE": 1.76, "range": "0.91 eV, 82% of their mean size (0.07 eV without RPBE)", "signs": "agree"}, "clean": {"rev-vdW-DF2": 0.92, "r²SCAN+rVV10": 0.91, "optB88-vdW": 0.88, "RPBE": 1.7}}, "top_above_the_products_eV": {"covered": {"rev-vdW-DF2": 1.93, "r²SCAN+rVV10": 2.08, "optB88-vdW": 1.74, "RPBE": 1.74, "range": "0.34 eV, 18% of their mean size (0.34 eV without RPBE)"}, "clean": {"rev-vdW-DF2": 2.64, "r²SCAN+rVV10": 2.95, "optB88-vdW": 2.5, "RPBE": 2.38}}, "reaction_energy_eV": {"covered": {"rev-vdW-DF2": 0.02, "r²SCAN+rVV10": 0.02, "optB88-vdW": 0.19, "RPBE": 0.33, "range": "0.31 eV, 221% of their mean size (0.17 eV without RPBE)", "signs": "too near zero to tell"}, "clean": {"rev-vdW-DF2": -0.96, "r²SCAN+rVV10": -1.12, "optB88-vdW": -0.83, "RPBE": -0.56}}, "rise_of_the_top_from_the_clean_face_eV": {"rev-vdW-DF2": -0.01, "r²SCAN+rVV10": -0.01, "optB88-vdW": -0.04, "RPBE": 0.06, "range": "0.10 eV, of values near zero (0.03 eV without RPBE)", "signs": "differ, but only by RPBE's"}, "rates": {"about": "By transition-state theory, at kT/h over the highest in free energy of the top and the two sides, with no tunnelling, diffusion or count of equivalent paths. Where two fragments meet, a constant is per site, and is to be multiplied by both coverages. The adsorbate's atoms vibrate harmonically on a rigid slab, with imaginary modes and those under 50 cm⁻¹ raised to that, which understates the entropy of what is loosely bound. They leave out the layer's own vibrations and the entropy of its arrangements.", "°C": [200, 300, 400], "forward": {"rev-vdW-DF2_zero_point_change_to_the_top_eV": -0.16, "rev-vdW-DF2_prefactor_over_the_top_at_300_°C_per_s": "6.6e+12", "log10_rate_constant_per_s": {"rev-vdW-DF2": [-6.4, -2.9, -0.5], "r²SCAN+rVV10": [-8.0, -4.3, -1.7], "optB88-vdW": [-6.2, -2.8, -0.4], "RPBE": [-7.7, -4.0, -1.4], "range": [1.8, 1.5, 1.3], "range_without_RPBE": [1.8, 1.5, 1.3]}}, "backward": {"rev-vdW-DF2_zero_point_change_to_the_top_eV": 0.03, "rev-vdW-DF2_prefactor_over_the_top_at_300_°C_per_s": "3.8e+13", "log10_rate_constant_per_s": {"rev-vdW-DF2": [-7.3, -3.6, -1.0], "r²SCAN+rVV10": [-8.9, -5.0, -2.2], "optB88-vdW": [-5.3, -2.0, 0.4], "RPBE": [-5.2, -1.9, 0.4], "range": [3.7, 3.1, 2.6], "range_without_RPBE": [3.6, 3.0, 2.6]}}, "from_the_gas": {"about": "Of an ideal gas that is trapped at every collision, and then either leaves or takes this step, on 15 sites a nm². It assumes a free way to where the path begins, which may be a ready hole in the layer, so the real chance may be orders of magnitude lower.", "collisions_per_site_and_s_at_10_Pa": [14000.0, 13000.0, 12000.0], "log10_chance_per_collision_if_the_way_in_is_free": {"rev-vdW-DF2": [-12.8, -11.1, -9.8], "r²SCAN+rVV10": [-12.6, -10.9, -9.6], "optB88-vdW": [-12.1, -10.5, -9.3], "RPBE": [-21.8, -18.5, -16.1], "range": [9.7, 8.0, 6.8], "range_without_RPBE": [0.7, 0.6, 0.5]}}}, "in_rev-vdW-DF2": {"apart": {"CH3OH*": "O to 1 Ru", "CH3*": "C to 3 Ru", "OH*": "O to 3 Ru"}, "along_the_path": {"before": {"eV_against_the_top_on_the_structures_mesh": -1.9, "parting_C1–O5_Å": 1.45, "bonded": "O to 1 Ru"}, "top": {"eV_against_the_top_on_the_structures_mesh": 0.0, "parting_C1–O5_Å": 2.13, "bonded": "O to 1 Ru"}, "after": {"eV_against_the_top_on_the_structures_mesh": -1.7, "parting_C1–O5_Å": 3.11, "bonded": "C to 3 Ru; O to 1 Ru"}}, "at_the_top": {"bonds_to_the_slab_Å": {"O5–Ru(s)": [2.01]}, "own_bonds_Å": {"C1–H2": 1.09, "C1–H3": 1.09, "C1–H4": 1.1, "O5–H6": 0.98}, "bader_charge_e": -0.16, "bader_charges_e": {"C1": -0.01, "H2": 0.09, "H3": 0.07, "H4": 0.06, "O5": -0.91, "H6": 0.54}, "work_function_eV": {"the_layer_alone": 5.8, "with_it": 5.19}, "wavenumbers_cm-1": "513i 111 124 145 157 226 399 483 623 716 810 1033 1345 1365 2938 3104 3186 3567", "to_the_nearest_spectators_Å": ["C1–O(l) 2.85", "O5–O(l) 3.11", "H4–O(l) 3.33"], "structure_Å": "C1 0.00 0.00 2.65; H2 -0.43 0.98 2.84; H3 -0.20 -0.80 3.36; H4 1.03 -0.01 2.27; O5 -1.91 -0.58 1.89; H6 -1.96 -1.49 2.27; Ru(s) -2.10 -0.70 -0.11; O(l) 0.53 -2.34 1.11; O(l) -2.01 2.42 1.11; O(l) 3.32 -2.18 1.21"}}, "run_times": ["a search for a fragment's layers with the learned potential PET-MAD (82 atoms): 707 s on 16 vCPUs (AMD EPYC).", "anneals by molecular dynamics, and relaxations with a learned potential, and not DFT (70 atoms): 83 s on one shared H100.", "relaxations with a learned potential, and not DFT (70 atoms): 1 s on one shared H100.", "rev-vdW-DF2 relaxation of a slab in our DFT code, 4 runs (70 atoms): 28 to 40 s each on 16 vCPUs (AMD EPYC).", "rev-vdW-DF2 single point on a slab in our DFT code, with a search for lower electronic states, 4 runs (70 to 76 atoms): 23 to 412 s each on 16 vCPUs (AMD EPYC).", "a search for a fragment's poses with the learned potential PET-MAD (70 atoms): 134 s on 16 vCPUs (AMD EPYC).", "a search for a step's saddles with the learned potential PET-MAD, 2 runs (70 to 76 atoms): 1,470 to 2,574 s each on 16 vCPUs (AMD EPYC, Intel Xeon).", "a search for a fragment's poses among spectators with the learned potential PET-MAD (76 atoms): 280 s on 16 vCPUs (AMD EPYC).", "rev-vdW-DF2 search for a saddle and its ends in our DFT code, with the learned potential PET-MAD choosing the steps (76 atoms): 763 s on 16 vCPUs (AMD EPYC).", "r²SCAN+rVV10 single point on a slab in our DFT code, with a search for lower electronic states, 2 runs (70 to 76 atoms): 134 to 169 s each on 16 vCPUs (AMD EPYC).", "optB88-vdW single point on a slab in our DFT code, with a search for lower electronic states, 2 runs (70 to 76 atoms): 44 to 90 s each on 16 vCPUs (AMD EPYC, Intel Xeon).", "RPBE single point on a slab in our DFT code, with a search for lower electronic states, 2 runs (70 to 76 atoms): 31 to 63 s each on 16 vCPUs (AMD EPYC).", "rev-vdW-DF2 force constants of an adsorbate by finite differences in our DFT code (76 atoms): 497 s on 16 vCPUs (AMD EPYC)."]}